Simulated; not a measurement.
{"formula": "Mg3Sb2", "space_group": "P-3m1", "property": "an error bar on a formation energy", "method": {"name": "BEEF-vdW's ensemble, starting from the crystal as relaxed in r²SCAN+rVV10", "program": "VASP 6.6.1", "settings": {"compare": "elements"}, "run_in": "BEEF-vdW", "as_run": ["Energies in BEEF-vdW, by VASP. Each spread is one standard deviation over its ensemble of functionals, with the structures and densities held.", "The crystal was relaxed again in BEEF-vdW, and its volume grew by 4.6%."], "by_quantity": ["formation energy: BEEF-vdW, with its ensemble's spread"], "in_general": "The crystal, its elements and competing phases are relaxed in BEEF-vdW, a trained functional with an ensemble of variants (Wellendorff et al., 2012). Of our 124 nonmagnetic compounds, 65% had a measured enthalpy within one spread. BEEF-vdW's formation enthalpies were 0.18 eV per atom too shallow for insulators, 0.12 for carbides, nitrides and borides, and about right for intermetallics. The spread misses errors that all variants share, as in NiO. VASP gives the energies, their parts, forces and stresses, and ASE makes the ensemble's members from the parts. Our own scripts step the structures to their minima, take differences between phases, and work out the members' spread and shares."}, "notes": ["Energies in BEEF-vdW, by VASP. Each spread is one standard deviation over its ensemble of functionals, with the structures and densities held.", "It wasn't set against any competing phase."], "values": {"formation_energy_in_BEEF-vdW_in_eV_per_atom": -0.35, "spread_of_the_formation_energy_over_BEEF-vdW's_ensemble_in_eV_per_atom": 0.165}, "structure": {"cell": {"a": 4.554, "c": 7.216}, "sites": [["Mg", "1a", 0, 0, 0], ["Mg", "2d", "1/3", "2/3", 0.3666], ["Sb", "2d", "1/3", "2/3", 0.7721]], "relaxed_in": "r²SCAN+rVV10", "starting_structure": "a measured one from the Crystallography Open Database"}, "notes_on_the_results": {"notes": ["The crystal was relaxed again in BEEF-vdW, and its volume grew by 4.6%.", "Formation energy: −0.350 eV per atom, with a spread of 0.165, from hcp Mg (space group P6_3/mmc) and rhombohedral Sb (space group R-3m)."], "on_the_method": {"uncertainty_of_the_calculation": {"formation energy": "0.16 eV per atom"}}}, "run_times": {"this_calculation": ["VASP, BEEF-vdW single point, 2 runs (5 atoms): 16 s (48 k-points, light settings) and 59 s (196 k-points) on 16 vCPUs.", "The learned potential PET-OMat, finite-difference Hessian to precondition DFT's relaxation, 2 runs (5 atoms): 8 to 11 s each on 4 vCPUs (Intel Xeon).", "VASP, BEEF-vdW relaxation, 2 runs (5 atoms, 3 steps): 81 s (100 k-points) and 99 s (196 k-points) on 16 vCPUs (AMD EPYC).", "VASP, BEEF-vdW single point with its error ensemble, 3 runs: from 26 s (2 atoms, 3,179 k-points) to 79 s (2 atoms, 12×12×12 k-mesh) on 16 vCPUs (AMD EPYC), summing to 2.4 min.", "Together these used 1.8 vCPU-hours."]}}